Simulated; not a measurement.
{"formula": "Ta3Mo3N4", "space_group": "P4mm", "property": "electric field gradients and quadrupole couplings", "method": {"name": "r²SCAN", "program": "dft", "known_error": "In our tests on 74 crystals, 83 quadrupole couplings of various elements lay typically 10% from the measured ones, and within 25% four times in five, though small ones can be far off."}, "notes": ["The gradients are for atoms at rest. Vzz is the tensor's principal value of largest size. A coupling is the size of eQVzz/h, for the isotope's tabulated quadrupole moment Q (Stone, IAEA, INDC(NDS)-0833, 2021). A site's number counts its element's sites in the structure's order.", "Spin–orbit coupling is left out, which can move the gradients at and beside Ta. In our tests it moved some heavy elements' by next to nothing, and Bi's in Bi₂Se₃ by over half."], "caution": "Some of these results are doubtful; see the notes after them.", "values": {"sites": {"Ta1": {"Vzz_1e21_V_per_m2": 7.42, "asymmetry": 0.0, "isotope": "181Ta", "quadrupole_coupling_size_MHz": 569, "highest_NQR_line_MHz": 122}, "Ta2": {"Vzz_1e21_V_per_m2": 7.91, "asymmetry": 0.0, "isotope": "181Ta", "quadrupole_coupling_size_MHz": 607, "highest_NQR_line_MHz": 130}, "Ta3": {"Vzz_1e21_V_per_m2": 8.23, "asymmetry": 0.0, "isotope": "181Ta", "quadrupole_coupling_size_MHz": 631, "highest_NQR_line_MHz": 135}, "Mo1": {"Vzz_1e21_V_per_m2": 4.54, "asymmetry": 0.0, "isotope": "95Mo", "quadrupole_coupling_size_MHz": 2.41, "highest_NQR_line_MHz": 0.724}, "Mo2": {"Vzz_1e21_V_per_m2": 10.5, "asymmetry": 0.0, "isotope": "95Mo", "quadrupole_coupling_size_MHz": 5.59, "highest_NQR_line_MHz": 1.68}, "Mo3": {"Vzz_1e21_V_per_m2": -3.38, "asymmetry": 0.0, "isotope": "95Mo", "quadrupole_coupling_size_MHz": 1.8, "highest_NQR_line_MHz": 0.54}, "N1": {"Vzz_1e21_V_per_m2": 1.37, "asymmetry": 0.0, "Vzz_axis": "along c (along its bonds to Mo and Ta)", "isotope": "14N", "quadrupole_coupling_size_MHz": 0.676, "highest_NQR_line_MHz": 0.507}, "N2": {"Vzz_1e21_V_per_m2": -0.81, "asymmetry": 0.0, "Vzz_axis": "along c (along its bonds to Mo and Ta)", "isotope": "14N", "quadrupole_coupling_size_MHz": 0.399, "highest_NQR_line_MHz": 0.299}, "N3": {"Vzz_1e21_V_per_m2": 1.09, "asymmetry": 0.0, "Vzz_axis": "along c (along its bonds to Mo and Ta)", "isotope": "14N", "quadrupole_coupling_size_MHz": 0.538, "highest_NQR_line_MHz": 0.404}, "N4": {"Vzz_1e21_V_per_m2": 1.8, "asymmetry": 0.0, "Vzz_axis": "along c (towards a neighbouring Mo)", "isotope": "14N", "quadrupole_coupling_size_MHz": 0.891, "highest_NQR_line_MHz": 0.668}}}, "structure": {"cell": {"a": 3.029, "c": 12.614}, "sites": [["Ta", "1a", 0, 0, 0], ["Ta", "1a", 0, 0, 0.2928], ["Ta", "1b", 0.5, 0.5, 0.5012], ["Mo", "1a", 0, 0, 0.6521], ["Mo", "1b", 0.5, 0.5, 0.1471], ["Mo", "1b", 0.5, 0.5, 0.794], ["N", "1a", 0, 0, 0.4731], ["N", "1a", 0, 0, 0.8213], ["N", "1b", 0.5, 0.5, 0.3242], ["N", "1b", 0.5, 0.5, 0.9701]], "relaxed_in": "r²SCAN", "starting_structure": "a calculated one from the Materials Project"}, "ground_state": {"method": "r²SCAN", "program": "dft", "energy_above_hull_meV_per_atom": 62, "magnetic_order": "none"}, "notes_on_the_results": {"notes": ["At N2, a coarser mesh of k-points changes the gradient by 6%.", "By Löwdin's projections, N1's p orbital along the axis of Vzz holds 1.40 electrons, and the two across it 1.43 each on average; N3's p orbital along the axis of Vzz holds 1.40 electrons, and the two across it 1.43 each on average; N4's p orbital along the axis of Vzz holds 1.38 electrons, and the two across it 1.43 each on average. These counts move charge from anions to cations, so they compare only between sites with like neighbours, and to about 0.03 electron. In our tests an imbalance of under 0.2 electron followed the gradient poorly.", "At Ta1, Ta2, Ta3, Mo1, Mo2 and Mo3, a coarser mesh of k-points may change the gradient by up to a quarter, or by 0.04 × 10²¹ V/m² where it is small."]}, "run_times": {"this_property": ["r²SCAN single point with electric field gradients (10 atoms, 3,528 k-points): 22 s on 16 vCPUs (AMD EPYC).", "r²SCAN single point with electric field gradients (10 atoms, 1,734 k-points): 41 s on 4 vCPUs (AMD EPYC).", "r²SCAN single point (10 atoms, 768 k-points): 25 s on 4 vCPUs (AMD EPYC).", "Together these used 10 vCPU-minutes."]}}